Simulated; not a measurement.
{"formula": "NiWO4", "space_group": "P2/c", "property": "relaxed structure and ground state", "method": {"name": "r²SCAN", "program": "dft", "spin_orbit_shift_from": {"band gap": "r²SCAN+SOC", "formation energy": "r²SCAN+SOC"}, "in_general": "The crystal is relaxed with density functional theory in a plane-wave PAW code, using r²SCAN, a meta-GGA functional, with spin. DFT starts from a learned potential's guess (PET-MAD or PET-OMat) where that lies near the starting structure, and from the starting structure too where the guess goes far. A few collinear magnetic orders are tried wherever a moment survives, and the relaxation keeps the starting symmetry unless such an order lowers it. All this is at 0 K, for perfectly ordered crystals, without zero-point energy, spin–orbit coupling, a Hubbard U or long-range dispersion forces."}, "structure": {"cell": {"a": 4.583, "b": 5.661, "c": 4.903, "beta": 89.84}, "sites": [["Ni", "2e", 0, 0.1565, 0.25], ["W", "2f", 0.5, 0.6802, 0.25], ["O", "4g", 0.241, 0.1219, 0.5953], ["O", "4g", 0.2792, 0.3911, 0.0691]], "relaxed_in": "r²SCAN", "starting_structure": "a measured one from the Crystallography Open Database", "before_relaxation": {"space_group": "P2/c", "cell": {"a": 4.599, "b": 5.661, "c": 4.907, "beta": 90.03}, "sites": [["Ni", "2e", 0, 0.1616, 0.25], ["W", "2f", 0.5, 0.6786, 0.25], ["O", "4g", 0.2356, 0.1228, 0.6047], ["O", "4g", 0.2759, 0.3895, 0.0796]]}}, "values": {"volume_Å3_per_atom": 10.6, "density_g_per_cm3": 8.0, "formation_energy_eV_per_atom": -1.992, "cohesive_energy_eV_per_atom": 5.99, "band_gap_eV": 2.17, "least_direct_gap_eV": 2.29, "formation_energy_with_spin_orbit_eV_per_atom": -1.982, "band_gap_with_spin_orbit_eV": 2.15, "magnetic_order": "antiferromagnetic", "net_spin_moment_μB_per_formula_unit": 0.0, "largest_atomic_spin_moment_μB": 1.63}, "measured": ["Measured at an unlisted temperature: a = 4.599 Å, b = 5.661 Å, c = 4.907 Å and β = 90.03° (Weitzel, Zeitschrift für Kristallographie 144, 238, 1976; COD 8103678). The relaxed volume is 0.4% smaller. In the measured cell, the relaxed fractional coordinates put every atom within 0.06 Å of its measured place."], "notes_on_the_results": {"notes": ["Relaxed NiWO₄: space group P2/c, 12 atoms in the primitive cell, 10.60 Å³ per atom, 8.00 g/cm³", "Neighbours: Ni has 6 O (2 at 2.03, 2 at 2.04 and 2 at 2.07 Å) [NiO₆ octahedron, angles 81 to 99°]. W has 6 O (2 at 1.80, 2 at 1.90 and 2 at 2.12 Å) [WO₆ octahedron, uneven bonds, angles 75 to 103°]. O1 has 1 W at 1.80 Å and 2 Ni at 2.03 and 2.07 Å. O2 has 2 W at 1.90 and 2.12 Å and 1 Ni at 2.04 Å. The shortest Ni–Ni distance is 3.02 Å, W–W 3.19 Å and Ni–W 3.48 Å.", "Formation energy: −1.992 eV per atom, from ferromagnetic fcc Ni (space group Fm-3m), bcc W (space group Im-3m) and O₂ molecules.", "Cohesive energy: 5.99 eV per atom, from free atoms. The elements' own are Ni 4.65, W 7.97, O 2.84. The calculated values leave out spin–orbit coupling, which lowers the cohesive energy of this crystal by 0.09 eV per atom, to 5.90. That estimate combines the change in its formation energy with those in the elements' own cohesive energies.", "Magnetism: antiferromagnetic, with no net moment. Spins are parallel out to 3.02 Å, and opposed in half of the Ni–Ni pairs at 4.59 Å and in none at 4.90 Å. The spins form alternating (100) layers, 4.6 Å apart. The moments within atomic spheres, whose radii are about 0.4 of each atom's shortest bond and so grow with it, are Ni ±1.63, O1 ±0.05 μB.", "This is the lowest state found from 13 collinear starts. On the structure relaxed from parallel spins, rougher runs with fewer k-points give the states these energies in meV per Ni, by the share of Ni–Ni pairs that are opposed: this order (none at 3.02 Å, half at 4.59 Å and all at 5.49 Å), −16.0; none at 3.02 Å, half at 4.59 Å and none at 5.49 Å, −8.7; none at 3.02 Å, all at 4.59 Å and all at 5.49 Å, −8.3; half at 3.02 Å, 3/4 at 4.59 Å and half at 5.49 Å, −8.3; all at 3.02 Å, half at 4.59 Å and all at 5.49 Å, −5.3; parallel, 0. With the full k-points, and relaxed only where that promised a gain, this state lies 16.1 meV per Ni below parallel spins. Relaxing this order promised next to no gain, so its structure is the one to which the parallel start relaxed. The list leaves out further states, from −6.8 up.", "Band gap (r²SCAN): 2.17 eV, indirect. The least direct gap is 2.29 eV. That is in the zone of the magnetic cell, which is twice as large as the crystal's primitive cell and folds its bands.", "Band gap in r²SCAN, with spin–orbit coupling: 2.15 eV, against 2.17 eV without it.", "Spin moments in μB with the coupling (and without it, on the same k-mesh), given without their signs, and started from the ground state's own along c: Ni 1.63 (1.63). Orbital moments aren't counted.", "In r²SCAN the coupling raises the formation energy by 0.010 eV per atom, to −1.982."]}, "run_times": {"this_calculation": ["r²SCAN single point, 15 runs: from 4 s (12 atoms, 48 k-points, light settings) to 21 s (12 atoms, 72 k-points, spin-polarised) on 4 vCPUs (Intel Xeon), summing to 3.6 min.", "r²SCAN single point, 7 runs (spin-polarised): from 7 s (24 atoms, 24 k-points, light settings) to 57 s (12 atoms, 300 k-points) on 16 vCPUs (Intel Xeon), summing to 2.4 min.", "r²SCAN relaxation (12 atoms, 72 k-points, spin-polarised, 8 steps): 46 s on 16 vCPUs (Intel Xeon).", "r²SCAN single point with band energies, 2 runs (24 atoms, 150 k-points, spin-polarised): 62 s (bands at 37 k-points) and 2.4 min (bands at 93 k-points) on 16 vCPUs (Intel Xeon).", "r²SCAN+SOC single point with band energies (24 atoms, 24 k-points, bands at 14 k-points): 1.8 min on 16 vCPUs (Intel Xeon).", "Together these used 2.5 vCPU-hours."]}}